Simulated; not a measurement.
{"material": "amorphous Nb₀.₇Si₀.₃O₂.₃₅ on InAlAs₂", "family": "amorphous insulators on silicon, germanium and other cubic channels", "design": {"channel": "InAlAs2", "host": "Nb", "guest": "Si", "share": 0.3, "nitrogen": 0}, "what": "one periodic stack of amorphous Nb₀.₇Si₀.₃O₂.₃₅ and InAlAs₂(001), with two interfaces", "formula": "Al24In24Nb30As40O113Si13", "method": "A stack is periodic, with two abrupt interfaces on InAlAs₂(001), and has no native oxide, interlayer, hydrogen or fixed charge. Both of the channel's faces end in Al and In. The insulator has just enough extra anions to take the electrons of the faces' cut bonds. The channel is an unstrained, ordered cell of eight atoms, and not a random alloy. The insulator was melted and quenched between the faces by the learned potential PET-MAD, with every mass set to 25 u, under restraints that keep the channel whole, its back bonds free of anions, the anions apart and the film unpolarised. Then r²SCAN relaxed it for up to about eight steps at one k-point, with the channel's inner planes held, and lined up the two sides by the potentials at their atoms. The insulator's edges are medians over 6 cells of the glass alone, which PET-MAD quenched and r²SCAN relaxed. They are from PBE0 with 1/ε∞ of exact exchange, in one snapshot of PET-MAD's zero-point and 300 K vibrations. The channel's edges are HSE06's at r²SCAN's lattice, with the valence edge raised as spin–orbit coupling raises r²SCAN's. The code is our DFT code, but for the channel's lattice and spin–orbit shift and the glass's ε∞, which are VASP's.", "check_against_measurements": {"summary": "This method failed its check, against internal photoemission from one group on 12 channels and photoemission from seven groups on silicon. Between channels, a change in the insulator's conduction edge over the channel's valence edge was 0.68 eV off (root mean square), where 0.5 was allowed and predicting no change gives 0.70. A change of insulator was 0.69 eV off for electrons, against 0.64, and 0.87 for holes, against 0.92. Without silica, both were about twice as far off as predicting no change. Against internal photoemission, the conduction edges of insulators other than silica lay 0.5 eV too low on silicon, on average, and 0.5 eV too high on germanium. Barriers for holes were 0.7 eV too high on average, and Al₂O₃'s and HfO₂'s on silicon 0.9 to 2.3 eV too high. Nine of the alloy channels weren't compared, SiGe among them. The channel's gap, which the barrier for electrons subtracts, is unchecked, as are the density, the permittivity and the bonds.", "properties": {}}, "caveats": ["The potential feels no long-range field, and it sets where the ions near the interface end up, and so the interface's dipole. Melting eight pairs again in r²SCAN moved their mean barriers by up to 0.7 eV, and the standard errors leave that out.", "A stack has a gap if r²SCAN gives it over 0.3 eV at its one k-point. The others are averaged in, and the mean is unsound if they are the majority.", "By our own rule, a cell is partly crystallised if its cations' strongest Bragg peak is over half a perfect crystal's. Glassy ones have 0.15 to 0.4 of it, and some lie between.", "The hybrid's gaps of these glasses can miss those of real films by about 2 eV either way. Silica's is 9.9 eV against a measured 8.9 (Afanas'ev and Stesmans, 2000)."], "this_stack": {"electron_barrier_ev": 0.292, "hole_barrier_ev": 4.06, "r2scan_gap_at_one_k_point_ev": 0.891}, "mean_of_all_stacks": {"electron_barrier_ev": 0.411, "hole_barrier_ev": 3.941, "percent_with_a_gap": 90.0}, "partly_crystallised": false, "strongest_bragg_peak_of_the_cations": 0.246, "mean_atom_of_the_channel_faces": {"bonds_to_insulator_anions": 2.312, "bonds_to_insulator_cations": 0.188, "bonds_along_the_face": 0.0, "share_with_under_four_bonds": 0.0}, "largest_force_left_ev_angstrom": 0.311, "quench_ps": 13.8, "structure_from_learned_potential": {"lattice_angstrom": [[11.771, 0.0, 0.0], [0.0, 11.771, 0.0], [0.0, 0.0, 35.99]], "sites_fractional": [["Al", 0.9846, 0.974, 0.4027], ["In", 0.2821, 0.3101, 0.4073], ["Al", 0.9597, 0.4841, 0.4358], ["In", 0.2876, 0.7639, 0.4046], ["Al", 0.4839, 0.0052, 0.4158], ["In", 0.792, 0.247, 0.4127], ["Al", 0.5173, 0.494, 0.4202], ["In", 0.74, 0.7393, 0.3819], ["As", 0.1085, 0.3938, 0.3709], ["As", 0.3854, 0.1353, 0.3726], ["As", 0.1235, 0.8644, 0.3673], ["As", 0.4047, 0.6179, 0.3683], ["As", 0.6259, 0.3607, 0.3747], ["As", 0.8936, 0.1181, 0.3635], ["As", 0.5971, 0.8931, 0.3669], ["As", 0.9023, 0.6087, 0.3649], ["Al", 0.0107, 0.2586, 0.3279], ["In", 0.2538, 0.0064, 0.3289], ["Al", 0.0023, 0.7446, 0.3262], ["In", 0.2509, 0.5041, 0.3287], ["Al", 0.5071, 0.2488, 0.3299], ["In", 0.7474, 0.0031, 0.3258], ["Al", 0.4966, 0.7513, 0.3262], ["In", 0.7473, 0.4913, 0.3289], ["As", 0.1142, 0.125, 0.2862], ["As", 0.3858, 0.375, 0.2862], ["As", 0.1142, 0.625, 0.2862], ["As", 0.3858, 0.875, 0.2862], ["As", 0.6142, 0.125, 0.2862], ["As", 0.8858, 0.375, 0.2862], ["As", 0.6142, 0.625, 0.2862], ["As", 0.8858, 0.875, 0.2862], ["Al", 0.0, 0.0, 0.2453], ["In", 0.25, 0.25, 0.2453], ["Al", 0.0, 0.5, 0.2453], ["In", 0.25, 0.75, 0.2453], ["Al", 0.5, 0.0, 0.2453], ["In", 0.75, 0.25, 0.2453], ["Al", 0.5, 0.5, 0.2453], ["In", 0.75, 0.75, 0.2453], ["As", 0.1142, 0.375, 0.2044], ["As", 0.3858, 0.125, 0.2044], ["As", 0.1142, 0.875, 0.2044], ["As", 0.3858, 0.625, 0.2044], ["As", 0.6142, 0.375, 0.2044], ["As", 0.8858, 0.125, 0.2044], ["As", 0.6142, 0.875, 0.2044], ["As", 0.8858, 0.625, 0.2044], ["Al", 0.0, 0.25, 0.1635], ["In", 0.25, 0.0, 0.1635], ["Al", 0.0, 0.75, 0.1635], ["In", 0.25, 0.5, 0.1635], ["Al", 0.5, 0.25, 0.1635], ["In", 0.75, 0.0, 0.1635], ["Al", 0.5, 0.75, 0.1635], ["In", 0.75, 0.5, 0.1635], ["As", 0.1142, 0.125, 0.1226], ["As", 0.3858, 0.375, 0.1226], ["As", 0.1142, 0.625, 0.1226], ["As", 0.3858, 0.875, 0.1226], ["As", 0.6142, 0.125, 0.1226], ["As", 0.8858, 0.375, 0.1226], ["As", 0.6142, 0.625, 0.1226], ["As", 0.8858, 0.875, 0.1226], ["Al", 0.0079, 0.996, 0.0823], ["In", 0.2508, 0.2433, 0.0778], ["Al", 0.0016, 0.4969, 0.0823], ["In", 0.247, 0.7541, 0.0816], ["Al", 0.5001, 0.9997, 0.0823], ["In", 0.7533, 0.2459, 0.0801], ["Al", 0.5051, 0.4955, 0.0826], ["In", 0.7558, 0.7461, 0.0806], ["As", 0.1025, 0.3716, 0.0386], ["As", 0.3906, 0.1133, 0.0379], ["As", 0.123, 0.8856, 0.0387], ["As", 0.3924, 0.6277, 0.0486], ["As", 0.6149, 0.3716, 0.0398], ["As", 0.9021, 0.1213, 0.0415], ["As", 0.6177, 0.8776, 0.0425], ["As", 0.902, 0.6238, 0.0391], ["Al", 0.982, 0.2593, 0.9952], ["In", 0.2828, 0.9729, 0.9901], ["Al", 0.0471, 0.729, 0.0003], ["In", 0.2638, 0.4939, 0.01], ["Al", 0.4682, 0.2721, 0.9988], ["In", 0.7494, 0.013, 0.0046], ["Al", 0.5067, 0.7454, 0.0022], ["In", 0.7715, 0.4819, 0.0029], ["Nb", 0.6501, 0.5101, 0.6563], ["O", 0.1282, 0.0563, 0.5676], ["O", 0.998, 0.0029, 0.7094], ["O", 0.6959, 0.7125, 0.7204], ["O", 0.7217, 0.5615, 0.7775], ["Nb", 0.8041, 0.7069, 0.8645], ["O", 0.0216, 0.9818, 0.9257], ["O", 0.7225, 0.9956, 0.5054], ["Nb", 0.3765, 0.535, 0.8989], ["Si", 0.977, 0.3351, 0.7181], ["O", 0.4635, 0.2254, 0.5987], ["Nb", 0.0606, 0.8299, 0.9143], ["O", 0.7885, 0.0963, 0.6689], ["Nb", 0.9821, 0.13, 0.9108], ["O", 0.5355, 0.5141, 0.8229], ["O", 0.7481, 0.8464, 0.6713], ["O", 0.5679, 0.0542, 0.4525], ["O", 0.2595, 0.9575, 0.5056], ["Nb", 0.2321, 0.5114, 0.6342], ["O", 0.6872, 0.7408, 0.9019], ["O", 0.1751, 0.6282, 0.534], ["O", 0.5524, 0.6041, 0.9868], ["O", 0.8958, 0.8679, 0.4225], ["O", 0.499, 0.4564, 0.6797], ["O", 0.1869, 0.2586, 0.4555], ["Nb", 0.3681, 0.8456, 0.4867], ["Si", 0.2155, 0.8256, 0.7649], ["O", 0.622, 0.3789, 0.6299], ["O", 0.1746, 0.6532, 0.9892], ["Si", 0.0054, 0.1136, 0.58], ["O", 0.8647, 0.8515, 0.7366], ["O", 0.0972, 0.3302, 0.7384], ["O", 0.3768, 0.8059, 0.9853], ["O", 0.3646, 0.3679, 0.9951], ["O", 0.792, 0.5614, 0.6374], ["O", 0.1568, 0.889, 0.8706], ["O", 0.6278, 0.9512, 0.8766], ["O", 0.7538, 0.7005, 0.4622], ["Nb", 0.543, 0.3128, 0.8994], ["O", 0.5365, 0.9171, 0.6467], ["Nb", 0.2542, 0.3478, 0.721], ["O", 0.0806, 0.5981, 0.6402], ["O", 0.7018, 0.3349, 0.7882], ["O", 0.2793, 0.5366, 0.9395], ["O", 0.3203, 0.6052, 0.6722], ["O", 0.3237, 0.6177, 0.8589], ["O", 0.3145, 0.4812, 0.7385], ["Nb", 0.9855, 0.1023, 0.8252], ["Si", 0.4506, 0.1038, 0.9328], ["Nb", 0.4645, 0.3299, 0.6508], ["O", 0.3995, 0.8704, 0.8604], ["O", 0.0144, 0.2491, 0.5807], ["O", 0.396, 0.4186, 0.4275], ["Nb", 0.6304, 0.0485, 0.6644], ["O", 0.9437, 0.9054, 0.4923], ["Si", 0.6599, 0.586, 0.7393], ["O", 0.1901, 0.419, 0.6754], ["Nb", 0.0358, 0.5607, 0.5203], ["Nb", 0.5072, 0.0942, 0.5792], ["O", 0.5443, 0.5055, 0.9099], ["O", 0.3608, 0.4131, 0.6234], ["Si", 0.814, 0.7745, 0.7037], ["O", 0.2736, 0.9503, 0.7604], ["O", 0.8145, 0.494, 0.4455], ["O", 0.7271, 0.1307, 0.7567], ["O", 0.8337, 0.1854, 0.9203], ["Nb", 0.6484, 0.8993, 0.9266], ["O", 0.8707, 0.2915, 0.7414], ["O", 0.5233, 0.5891, 0.7418], ["O", 0.3398, 0.7835, 0.54], ["O", 0.2737, 0.7235, 0.7414], ["O", 0.0149, 0.1528, 0.5044], ["Nb", 0.943, 0.5495, 0.6589], ["O", 0.6973, 0.1631, 0.9805], ["O", 0.356, 0.2754, 0.6866], ["Si", 0.7896, 0.2413, 0.7742], ["O", 0.0849, 0.8373, 0.7511], ["Nb", 0.5174, 0.0048, 0.8421], ["O", 0.424, 0.6839, 0.9238], ["O", 0.7742, 0.5515, 0.8537], ["O", 0.2857, 0.2375, 0.7595], ["O", 0.3829, 0.9107, 0.4357], ["O", 0.7761, 0.9466, 0.9487], ["O", 0.9532, 0.4598, 0.7018], ["O", 0.9937, 0.763, 0.9567], ["Si", 0.0233, 0.3828, 0.591], ["O", 0.5814, 0.6593, 0.6475], ["O", 0.5368, 0.0921, 0.5269], ["O", 0.5429, 0.9182, 0.7972], ["O", 0.1909, 0.7135, 0.9047], ["O", 0.9866, 0.242, 0.6831], ["O", 0.5233, 0.8848, 0.497], ["O", 0.3127, 0.7225, 0.4638], ["O", 0.3719, 0.0793, 0.8272], ["Si", 0.5903, 0.0083, 0.4941], ["Si", 0.2471, 0.7048, 0.5634], ["O", 0.5957, 0.7869, 0.9615], ["O", 0.4837, 0.2243, 0.9526], ["O", 0.5398, 0.0029, 0.9447], ["O", 0.2262, 0.7818, 0.8073], ["O", 0.8791, 0.2079, 0.8076], ["Nb", 0.6723, 0.466, 0.8202], ["O", 0.0598, 0.0674, 0.4313], ["O", 0.1529, 0.4228, 0.5964], ["O", 0.2859, 0.63, 0.5973], ["O", 0.9188, 0.0286, 0.8629], ["O", 0.9498, 0.7581, 0.8821], ["Si", 0.978, 0.9216, 0.7474], ["O", 0.9515, 0.3249, 0.4335], ["O", 0.0383, 0.2009, 0.9544], ["O", 0.7026, 0.4988, 0.7061], ["O", 0.0495, 0.1939, 0.8691], ["O", 0.4574, 0.1033, 0.7557], ["Nb", 0.5836, 0.7944, 0.6751], ["O", 0.045, 0.478, 0.4779], ["O", 0.4948, 0.146, 0.8904], ["O", 0.6271, 0.3359, 0.8591], ["O", 0.7504, 0.5624, 0.9508], ["O", 0.6002, 0.1105, 0.8168], ["O", 0.9597, 0.997, 0.7837], ["Nb", 0.2706, 0.7863, 0.8575], ["O", 0.8998, 0.065, 0.5565], ["Nb", 0.9023, 0.7614, 0.4632], ["O", 0.977, 0.4584, 0.5554], ["O", 0.3263, 0.0603, 0.9413], ["O", 0.1984, 0.8569, 0.9514], ["O", 0.8461, 0.1337, 0.4599], ["Nb", 0.59, 0.0393, 0.7642], ["O", 0.6331, 0.0607, 0.6065], ["Si", 0.7035, 0.573, 0.4475], ["O", 0.9395, 0.6799, 0.5131], ["Nb", 0.614, 0.6233, 0.9399], ["O", 0.9494, 0.4129, 0.6269], ["Nb", 0.0446, 0.2046, 0.4564], ["Nb", 0.9429, 0.0971, 0.6717], ["O", 0.1457, 0.1047, 0.8057], ["O", 0.9054, 0.6875, 0.6875], ["O", 0.7741, 0.7844, 0.8258], ["Nb", 0.2394, 0.9488, 0.5574], ["O", 0.9882, 0.6542, 0.441], ["O", 0.463, 0.7693, 0.7054], ["O", 0.8544, 0.3273, 0.9779], ["O", 0.3714, 0.9986, 0.5812], ["Nb", 0.879, 0.045, 0.5022], ["O", 0.1699, 0.8175, 0.5768], ["O", 0.5515, 0.1765, 0.6682], ["Nb", 0.2801, 0.7142, 0.9521], ["O", 0.6696, 0.332, 0.9339], ["O", 0.6115, 0.9755, 0.7122], ["O", 0.3956, 0.3746, 0.8886], ["O", 0.6434, 0.6072, 0.4075], ["Si", 0.7606, 0.2486, 0.9534], ["Nb", 0.289, 0.0962, 0.7844], ["O", 0.5931, 0.511, 0.4638], ["O", 0.9944, 0.0688, 0.6236], ["Nb", 0.3782, 0.6255, 0.7188]]}, "structure_after_r2scan": {"lattice_angstrom": [[11.771, 0.0, 0.0], [0.0, 11.771, 0.0], [0.0, 0.0, 35.99]], "sites_fractional": [["Al", 0.9724, 0.9715, 0.4027], ["In", 0.2738, 0.3085, 0.4096], ["Al", 0.9483, 0.4608, 0.4244], ["In", 0.2651, 0.7522, 0.4043], ["Al", 0.4684, 0.0091, 0.4136], ["In", 0.7705, 0.23, 0.4087], ["Al", 0.5141, 0.4894, 0.419], ["In", 0.7364, 0.7473, 0.3892], ["As", 0.1016, 0.3868, 0.3708], ["As", 0.3754, 0.1405, 0.3712], ["As", 0.1146, 0.8657, 0.3675], ["As", 0.3966, 0.6176, 0.3694], ["As", 0.621, 0.3565, 0.3734], ["As", 0.8878, 0.113, 0.3618], ["As", 0.59, 0.8906, 0.3684], ["As", 0.8988, 0.6173, 0.3683], ["Al", 0.0055, 0.2538, 0.3271], ["In", 0.2506, 0.0038, 0.3286], ["Al", 0.9994, 0.7438, 0.3259], ["In", 0.2467, 0.5016, 0.3288], ["Al", 0.5025, 0.2471, 0.3286], ["In", 0.7407, 0.9955, 0.3254], ["Al", 0.4936, 0.7487, 0.3268], ["In", 0.7488, 0.4938, 0.3301], ["As", 0.1142, 0.125, 0.2862], ["As", 0.3858, 0.375, 0.2862], ["As", 0.1142, 0.625, 0.2862], ["As", 0.3858, 0.875, 0.2862], ["As", 0.6142, 0.125, 0.2862], ["As", 0.8858, 0.375, 0.2862], ["As", 0.6142, 0.625, 0.2862], ["As", 0.8858, 0.875, 0.2862], ["Al", 0.0, 0.0, 0.2453], ["In", 0.25, 0.25, 0.2453], ["Al", 0.0, 0.5, 0.2453], ["In", 0.25, 0.75, 0.2453], ["Al", 0.5, 0.0, 0.2453], ["In", 0.75, 0.25, 0.2453], ["Al", 0.5, 0.5, 0.2453], ["In", 0.75, 0.75, 0.2453], ["As", 0.1142, 0.375, 0.2044], ["As", 0.3858, 0.125, 0.2044], ["As", 0.1142, 0.875, 0.2044], ["As", 0.3858, 0.625, 0.2044], ["As", 0.6142, 0.375, 0.2044], ["As", 0.8858, 0.125, 0.2044], ["As", 0.6142, 0.875, 0.2044], ["As", 0.8858, 0.625, 0.2044], ["Al", 0.0, 0.25, 0.1635], ["In", 0.25, 0.0, 0.1635], ["Al", 0.0, 0.75, 0.1635], ["In", 0.25, 0.5, 0.1635], ["Al", 0.5, 0.25, 0.1635], ["In", 0.75, 0.0, 0.1635], ["Al", 0.5, 0.75, 0.1635], ["In", 0.75, 0.5, 0.1635], ["As", 0.1142, 0.125, 0.1226], ["As", 0.3858, 0.375, 0.1226], ["As", 0.1142, 0.625, 0.1226], ["As", 0.3858, 0.875, 0.1226], ["As", 0.6142, 0.125, 0.1226], ["As", 0.8858, 0.375, 0.1226], ["As", 0.6142, 0.625, 0.1226], ["As", 0.8858, 0.875, 0.1226], ["Al", 0.0036, 0.9985, 0.0812], ["In", 0.2489, 0.2445, 0.0786], ["Al", 0.9999, 0.4979, 0.0817], ["In", 0.2438, 0.7574, 0.0829], ["Al", 0.4972, 0.004, 0.0814], ["In", 0.7495, 0.2494, 0.0797], ["Al", 0.5011, 0.4999, 0.0826], ["In", 0.7524, 0.7498, 0.0805], ["As", 0.1002, 0.3705, 0.0376], ["As", 0.3863, 0.1193, 0.0361], ["As", 0.1189, 0.8824, 0.0382], ["As", 0.3876, 0.6338, 0.0484], ["As", 0.6079, 0.3752, 0.0393], ["As", 0.8953, 0.1231, 0.0394], ["As", 0.611, 0.8777, 0.041], ["As", 0.8987, 0.6263, 0.0386], ["Al", 0.9712, 0.2647, 0.994], ["In", 0.271, 0.9733, 0.9904], ["Al", 0.0451, 0.7263, 0.9991], ["In", 0.2609, 0.4973, 0.0108], ["Al", 0.4611, 0.2807, 0.9968], ["In", 0.737, 0.0182, 0.0024], ["Al", 0.4942, 0.751, 0.0002], ["In", 0.761, 0.4911, 0.0029], ["Nb", 0.5988, 0.5202, 0.6589], ["O", 0.0791, 0.075, 0.5638], ["O", 0.9387, 0.0178, 0.7063], ["O", 0.6507, 0.7195, 0.7216], ["O", 0.6627, 0.5753, 0.7809], ["Nb", 0.7925, 0.7111, 0.8637], ["O", 0.9932, 0.9918, 0.9257], ["O", 0.6765, 0.0192, 0.5101], ["Nb", 0.3752, 0.5601, 0.8872], ["Si", 0.9213, 0.3524, 0.7149], ["O", 0.4092, 0.2518, 0.5964], ["Nb", 0.0416, 0.8417, 0.9152], ["O", 0.7328, 0.103, 0.6612], ["Nb", 0.9565, 0.1411, 0.9095], ["O", 0.5005, 0.5313, 0.8373], ["O", 0.6973, 0.8538, 0.6721], ["O", 0.5407, 0.0652, 0.4518], ["O", 0.2145, 0.979, 0.5006], ["Nb", 0.1848, 0.5429, 0.6317], ["O", 0.6725, 0.75, 0.8988], ["O", 0.1303, 0.6486, 0.53], ["O", 0.5417, 0.6119, 0.9848], ["O", 0.8765, 0.8749, 0.4237], ["O", 0.4486, 0.4635, 0.6812], ["O", 0.1722, 0.2547, 0.4573], ["Nb", 0.3288, 0.8677, 0.4831], ["Si", 0.1687, 0.8507, 0.7623], ["O", 0.5721, 0.3929, 0.6306], ["O", 0.1704, 0.65, 0.9838], ["Si", 0.9639, 0.141, 0.5782], ["O", 0.8174, 0.861, 0.7365], ["O", 0.0453, 0.3455, 0.7326], ["O", 0.3639, 0.8042, 0.9813], ["O", 0.3693, 0.3873, 0.9879], ["O", 0.7356, 0.5775, 0.6391], ["O", 0.1266, 0.912, 0.871], ["O", 0.5948, 0.9609, 0.8727], ["O", 0.7413, 0.7059, 0.4532], ["Nb", 0.5226, 0.3343, 0.9032], ["O", 0.4843, 0.9256, 0.647], ["Nb", 0.2017, 0.3686, 0.7175], ["O", 0.0349, 0.6261, 0.6386], ["O", 0.6554, 0.3519, 0.7906], ["O", 0.2696, 0.5544, 0.9254], ["O", 0.2789, 0.63, 0.6715], ["O", 0.3052, 0.6522, 0.8516], ["O", 0.2606, 0.5014, 0.7367], ["Nb", 0.9449, 0.1188, 0.8235], ["Si", 0.4268, 0.1089, 0.9308], ["Nb", 0.41, 0.3471, 0.6483], ["O", 0.3654, 0.9001, 0.8578], ["O", 0.9821, 0.2752, 0.5801], ["O", 0.3914, 0.4161, 0.4279], ["Nb", 0.5712, 0.0622, 0.6619], ["O", 0.8968, 0.9221, 0.4987], ["Si", 0.6087, 0.5961, 0.7411], ["O", 0.1426, 0.4487, 0.6729], ["Nb", 0.0053, 0.5825, 0.5047], ["Nb", 0.4496, 0.1213, 0.5749], ["O", 0.5336, 0.5127, 0.9106], ["O", 0.3166, 0.4438, 0.6224], ["Si", 0.7662, 0.7827, 0.7039], ["O", 0.2319, 0.9719, 0.756], ["O", 0.8144, 0.4981, 0.4424], ["O", 0.6848, 0.1547, 0.7546], ["O", 0.81, 0.1971, 0.9205], ["Nb", 0.6266, 0.9081, 0.9229], ["O", 0.8223, 0.326, 0.7433], ["O", 0.472, 0.6017, 0.7423], ["O", 0.2896, 0.8101, 0.5379], ["O", 0.2229, 0.7441, 0.7397], ["O", 0.9742, 0.1677, 0.5034], ["Nb", 0.895, 0.5694, 0.6535], ["O", 0.6791, 0.171, 0.9813], ["O", 0.294, 0.2917, 0.6815], ["Si", 0.7453, 0.2619, 0.7746], ["O", 0.0387, 0.8616, 0.7483], ["Nb", 0.4803, 0.0304, 0.843], ["O", 0.4171, 0.6988, 0.9169], ["O", 0.7526, 0.555, 0.8524], ["O", 0.2366, 0.2587, 0.7557], ["O", 0.361, 0.9208, 0.4336], ["O", 0.753, 0.9597, 0.9443], ["O", 0.9005, 0.4715, 0.6941], ["O", 0.9822, 0.7695, 0.9577], ["Si", 0.988, 0.413, 0.5815], ["O", 0.526, 0.6679, 0.651], ["O", 0.4879, 0.124, 0.5235], ["O", 0.5033, 0.9434, 0.7952], ["O", 0.1705, 0.7297, 0.8997], ["O", 0.9166, 0.2555, 0.6814], ["O", 0.4772, 0.911, 0.5004], ["O", 0.2839, 0.7343, 0.4641], ["O", 0.3312, 0.1028, 0.8231], ["Si", 0.5477, 0.0311, 0.4949], ["Si", 0.1963, 0.7289, 0.5596], ["O", 0.5826, 0.7956, 0.9592], ["O", 0.4704, 0.2287, 0.9495], ["O", 0.5175, 0.009, 0.9423], ["O", 0.179, 0.8124, 0.8051], ["O", 0.8352, 0.225, 0.8073], ["Nb", 0.6357, 0.4778, 0.8248], ["O", 0.0402, 0.0606, 0.4345], ["O", 0.1131, 0.453, 0.5944], ["O", 0.2363, 0.6605, 0.5953], ["O", 0.8864, 0.04, 0.8613], ["O", 0.9341, 0.7614, 0.883], ["Si", 0.9268, 0.9394, 0.7454], ["O", 0.9319, 0.308, 0.4301], ["O", 0.0205, 0.2117, 0.9512], ["O", 0.6509, 0.5059, 0.7089], ["O", 0.0139, 0.208, 0.8665], ["O", 0.4138, 0.1276, 0.7532], ["Nb", 0.5348, 0.8063, 0.6762], ["O", 0.0354, 0.4948, 0.4632], ["O", 0.4586, 0.1465, 0.8876], ["O", 0.61, 0.3428, 0.8624], ["O", 0.7442, 0.5759, 0.9505], ["O", 0.5576, 0.1356, 0.8148], ["O", 0.9096, 0.0174, 0.781], ["Nb", 0.2382, 0.812, 0.854], ["O", 0.8498, 0.102, 0.5573], ["Nb", 0.8816, 0.7847, 0.4689], ["O", 0.9676, 0.4669, 0.5404], ["O", 0.3036, 0.0703, 0.9427], ["O", 0.1852, 0.8611, 0.9488], ["O", 0.8014, 0.133, 0.4588], ["Nb", 0.5457, 0.0635, 0.7636], ["O", 0.5661, 0.0732, 0.6035], ["Si", 0.6993, 0.5709, 0.4437], ["O", 0.8769, 0.6719, 0.5116], ["Nb", 0.6068, 0.6325, 0.9388], ["O", 0.901, 0.4588, 0.613], ["Nb", 0.0294, 0.2021, 0.4563], ["Nb", 0.8859, 0.1094, 0.6679], ["O", 0.1024, 0.1184, 0.8022], ["O", 0.8595, 0.7015, 0.6857], ["O", 0.77, 0.7882, 0.8245], ["Nb", 0.1897, 0.967, 0.552], ["O", 0.016, 0.7173, 0.4611], ["O", 0.4209, 0.7893, 0.7095], ["O", 0.8416, 0.3332, 0.9789], ["O", 0.3175, 0.0235, 0.5771], ["Nb", 0.8319, 0.0666, 0.5039], ["O", 0.114, 0.839, 0.5719], ["O", 0.4924, 0.1896, 0.6661], ["Nb", 0.2694, 0.7183, 0.9458], ["O", 0.6523, 0.3496, 0.9384], ["O", 0.566, 0.9987, 0.7104], ["O", 0.3832, 0.3913, 0.8864], ["O", 0.6361, 0.5958, 0.4034], ["Si", 0.7426, 0.2598, 0.9551], ["Nb", 0.2471, 0.1167, 0.7812], ["O", 0.5919, 0.5088, 0.4622], ["O", 0.954, 0.0929, 0.6218], ["Nb", 0.3291, 0.6449, 0.7189]]}, "definitions": "The barrier for holes is the channel's valence edge less the insulator's, and that for electrons is the insulator's conduction edge less the channel's. By our own rule, the glass's valence edge passes over one filled level for every 20 anions, which in oxides usually puts it 0.2 to 0.7 eV under the highest, and with nitrogen can put it further. Its conduction edge passes over up to as many empty levels that are spread over fewer than ten atoms.", "run_times": ["r²SCAN and HSE06 on the channel's crystal in our DFT code (8 atoms): 322 s on 16 vCPUs (Intel Xeon).", "melt, quench and vibrations of the glass with PET-MAD, 6 runs (104 atoms): 1,826 to 2,383 s each on 4 vCPUs (AMD EPYC, Intel Xeon).", "r²SCAN relaxation of the glass in our DFT code, 6 runs (104 atoms): 190 to 416 s each on 16 vCPUs (AMD EPYC).", "levels of the glass in our DFT code, once with HSE06 and twice with dielectric-dependent PBE0, 6 runs (104 atoms): 345 to 528 s each on 16 vCPUs (AMD EPYC).", "melt and quench of the insulator on the channel with PET-MAD, 10 runs (244 atoms): 637 to 1,493 s each on 16 vCPUs (AMD EPYC, Intel Xeon).", "r²SCAN relaxation of the stack in our DFT code, 10 runs (244 atoms): 249 to 1,093 s each on 16 vCPUs (AMD EPYC, Intel Xeon)."]}